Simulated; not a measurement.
{"property": "adsorption energy", "adsorbate": "BiCl3", "adsorbate_name": "bismuth trichloride", "adsorbate_formula": "BiCl3", "surface": "α-cristobalite SiO₂(101) with 4.9 single silanols per nm²", "series": ["Adsorption of compounds of Bi on α-cristobalite SiO₂(101) with 4.9 single silanols per nm², changing the ligands", "Adsorption of the compounds MCl3 on α-cristobalite SiO₂(101) with 4.9 single silanols per nm², changing the central atom M", "Adsorption of BiCl3 on the metals, nitrides and oxides that meet in selective deposition, changing the surface"], "definition": "The energy of the slab with one adsorbate, less those of the relaxed clean slab and the free adsorbate, so that a negative one means binding. It has no zero-point, thermal or spin–orbit term.", "method": "Plane-wave PAW DFT, with a dipole correction and Gaussian smearing of 0.01 eV, extrapolated to none. r²SCAN+rVV10 relaxed the slabs at a cutoff of 570 eV with the Γ point. rev-vdW-DF2, RPBE-D3, HSE06-D3 and ωB97M-V are self-consistent single points on those structures, at 510 eV (570 for ωB97M-V). D3 is the dftd3 library's, with zero damping for RPBE and Becke–Johnson damping for HSE06. The free adsorbate is in a box, at Γ. The DFT code's cutoffs are the middle of a smooth edge, and its single points have its search for lower electronic states. The slab's runs have no spin, and that with the adsorbate was tested for a magnetic state.", "slab": "The slab was cut from the bulk crystal, with two sheets of tetrahedra. Its lowest layers are held at the bulk's places, and their cut bonds are capped with H. Its top was annealed with the learned potential PET-MAD-S 1.6, and r²SCAN+rVV10 then chose among several forms. Its cell has 64 O, 32 Si and 16 H, and one adsorbate on one side, which is 0.61 per nm².", "search": "The learned potential PET-MAD with D3 and another learned potential proposed poses from 208 starts and 48 further moves. DFT took a few steps in 10 trials, and went on to relax 4. The search was for the whole molecule, and didn't look for its reactions, whose products may lie much lower. Starts were put in contact, so a barrier may lie between the gas and a structure here.", "known_errors": "Against 14 measured energies of small molecules on hydroxylated silica, r²SCAN+rVV10 failed our check. It missed them by 0.51 eV on average (95% of their mean), mostly binding too strongly, and changes between like cases by 0.30 eV (326%). The other methods' errors in the energies were 83% in rev-vdW-DF2, 78% in RPBE-D3, 101% in HSE06-D3 and 93% in ωB97M-V. All but one of those cases set a powder against the best site of a small patch of glass, which has deep hollows and strained Si. They leave out additions across a Si–O bond, by a rule made after the first results. On quartz, the one crystal, r²SCAN+rVV10's error was 5%. None of those adsorbates had Bi or Cl. In 76 adsorptions of molecules on silicon and, less often, its oxide and nitride, mostly weak ones, the mean differences from our values corrected to CCSD(T) were 8% (0.05 eV) for r²SCAN+rVV10, 10% for rev-vdW-DF2, 12% for ωB97M-V, 15% for RPBE-D3 and 17% for HSE06-D3. In 70 random cases, two searches that were at least as thorough as this one differed by over 0.05 eV in five (by up to 1.2 eV, or about 50%), and in a sixth only one of them found a minimum with the molecule whole. So a lower structure is missed in a few per cent or more. In 25 cases, 1.3 to 2 times the area moved the energy by 0.02 eV on average (1%), and 0.19 at most. In 27 cases on nine crystalline faces, a slab half as thick again moved it by 0.01 eV on average (1%) and 0.08 at most, but on rutile TiO₂(110) the thickness moved it by up to 0.3 eV (12%).", "adsorption_energy_eV": {"r²SCAN+rVV10": -0.99, "rev-vdW-DF2": -0.86, "RPBE-D3": -0.76, "HSE06-D3": -1.13, "ωB97M-V": -1.0}, "agreement": "The 5 functionals agree on the sign. They span 0.37 eV, or 37% of r²SCAN+rVV10's value.", "log10_of_the_desorption_rate_per_s": {"about": "Only an estimate, which takes the binding energy for the barrier. Its prefactor of 1e16 per second is assumed, and could be off by two or three powers of ten. Each 0.1 eV of error in the energy is about another, and r²SCAN+rVV10 mostly binds too strongly, so the true rate is probably higher, and may lie outside the range. A reaction may come first.", "150 °C": {"r²SCAN+rVV10": 4, "range_over_the_functionals": [3, 7]}, "300 °C": {"r²SCAN+rVV10": 7, "range_over_the_functionals": [6, 9]}}, "in_r²SCAN+rVV10": {"geometry": {"about": "A bond here is a distance within 0.4 Å of the sum of two covalent radii, or 0.3 Å with H, and a partial one within about 0.7 Å.", "binding": "Its Bi is near enough to the surface's O for a long or partial bond. It accepts 1 hydrogen bond.", "bonds_to_the_surface": {"adsorbate Bi (which had bonds to 3 Cl) to surface O (which had bonds to 1 H and 1 Si)": {"ang": [2.68], "bond_index_ICOBI": [0.12]}}, "hydrogen_bonds_ang": [{"surface O–H···Cl": 2.18}], "height_of_its_lowest_Bi_over_the_outermost_O_ang": 1.03, "its_most_changed_bonds_free_and_adsorbed_ang": {"Bi–Cl": [[2.435, 2.536], [2.434, 2.48], [2.431, 2.459]]}, "angles_free_and_adsorbed_deg": {"at its bonded Bi": [[97.8, 98.0, 98.1], [94.0, 98.7, 98.8]]}, "largest_move_in_the_slab_but_for_H_ang": {"O": 0.29}, "shortest_distance_to_its_periodic_images_ang": 9.17}, "parts_of_the_energy_eV": {"straining_the_slab": 0.33, "straining_the_adsorbate": 0.1, "joining_the_two_in_those_shapes": -1.42}, "rVV10's_term_within_the_whole_eV": -0.3, "bader_charges_e": {"net_on_the_adsorbate's_atoms": 0.0, "at_its_closest_bonds_before_and_after": {"adsorbate Bi (which had bonds to 3 Cl)": [1.57, 1.72], "surface O (which had bonds to 1 H and 1 Si)": [-1.46, -1.47]}}, "dipole_of_the_free_adsorbate_debye": 3.81, "shift_of_the_vacuum_level_on_adsorption_eV": 0.61, "vibrations": {"about": "Harmonic and unscaled. The slab is fixed. Modes against the surface are rough, and those under 100 cm⁻¹ aren't listed.", "free_per_cm": [348, 325, 322, 117, 102, 102], "adsorbed_per_cm": [323, 298, 278, 129, 106], "change_of_zero_point_energy_on_adsorption_eV": 0.01}, "other_relaxed_structures": [{"binding": "Its Bi is near enough to the surface's O for a long or partial bond.", "closest_bonds": ["adsorbate Bi (which had bonds to 3 Cl) to surface O (which had bonds to 1 H and 1 Si), 2.83 Å"], "energy_from_the_same_zero_eV": -0.98}], "structure": {"about": "In Å, from the slab's nearest atom, with z along the outward normal.", "cell_ang": [[12.857, 0.0, 0.0], [-2.052, 12.692, 0.0], [0.0, 0.0, 29.0]], "adsorbate": ["Bi 2.30 -1.82 0.67", "Cl 0.38 -0.81 1.99", "Cl 1.69 -4.16 1.23", "Cl 4.10 -1.50 2.31"], "nearest_atoms_of_the_slab": ["H 0.00 0.00 0.00", "O 4.23 -3.00 -0.76", "H 4.55 0.51 0.29", "O 3.83 0.52 -0.34", "H -0.87 -5.61 0.34", "O 0.28 0.37 -0.86", "O 1.04 -1.79 -2.25", "H 5.14 -2.94 -0.42", "O -0.10 -4.12 -1.78", "O 2.43 -3.94 -2.46", "Si 4.00 -3.65 -2.25", "Si 0.15 -0.43 -2.27"]}}, "orbital_levels_from_the_vacuum_eV": {"about": "A thin slab's edges differ from a thick crystal's, and may be those of either face. An empty level within 1.2 eV of the vacuum is left out.", "r²SCAN+rVV10": {"clean_slab_over_the_whole_zone": {"highest_filled": -8.31, "lowest_empty": -1.59}, "free_adsorbate": {"highest_filled": -7.93, "lowest_empty": -2.85}, "with_the_adsorbate_on_the_mesh": {"highest_filled": -7.91, "lowest_empty": -2.86, "shares_of_those_on_the_adsorbate": [0.91, 0.79]}}, "HSE06": {"clean_slab_over_the_whole_zone": {"highest_filled": -9.17, "lowest_empty": -1.4}, "free_adsorbate": {"highest_filled": -8.43, "lowest_empty": -2.73}, "with_the_adsorbate_on_the_mesh": {"highest_filled": -8.39, "lowest_empty": -2.63, "shares_of_those_on_the_adsorbate": [0.91, 0.8]}}}, "runs_below": "They are those on the slab with its adsorbate, and any that ran out of memory. The references' had like inputs, and are left out with their warnings. The first steps were stopped after six on purpose, which the DFT code can call a failure.", "run_times": ["relaxations with a learned potential, and not DFT (116 atoms): 45 s on one shared H100.", "search for poses with the learned potential PET-MAD-S 1.6.0 and D3 (116 atoms): 1,811 s on 16 vCPUs (AMD EPYC).", "r²SCAN+rVV10 first steps from several poses in the DFT code, 3 runs (116 atoms): 249 to 459 s each on 8 vCPUs (AMD EPYC).", "r²SCAN+rVV10 relaxation, 4 runs (116 atoms): 50 to 309 s each on 8 vCPUs (AMD EPYC).", "r²SCAN+rVV10 forces at displaced structures, for vibrations, in the DFT code (116 atoms): 1,165 s on 8 vCPUs (AMD EPYC).", "r²SCAN+rVV10 single point, 2 runs (116 atoms): 175 to 275 s each on 8 vCPUs (AMD EPYC).", "rev-vdW-DF2 and RPBE single points (116 atoms): 106 s on 8 vCPUs (Intel Xeon).", "HSE06 single point (116 atoms): 13 s on one H200.", "ωB97M-V single point (116 atoms): 24 s on one H200."]}